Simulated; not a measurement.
{"series": "interstitial H in a stack of amorphous HfO₂ on amorphous InGaZn₄O₇, by its depth at interface 1, amorphous InGaZn₄O₇ under amorphous HfO₂", "what_changes": "its depth, and with it the local bonds and strain, and the potential of any built-in field, which in a glass is an accident of this small cell", "about": "These values are gathered from the members' own records, and the series may have further members that aren't given here. A pair of members is compared in the methods that have both. The methods disagree on it if two put it in opposite orders, each by more than any stated margin, and it's otherwise too close to tell if one is within that margin. Signs are counted likewise. A percentage is null where the mean size is within the margin. Agreement between methods doesn't show that they're right.", "quantities": [{"quantity": "the formation energy of charge −1, in eV, with atoms exchanged with their elements and the Fermi level at the valence edge of amorphous InGaZn₄O₇", "methods_and_checks": ["Plane-wave PAW DFT, with waves that fade out about a cutoff of 510 eV and end at 561, the one k-point (¼, ¼, ¼) and 0.01 eV of Gaussian smearing. The meta-GGA r²SCAN and the screened hybrid HSE06 each relaxed all the atoms, at a fixed lattice. Each cell is a periodic stack of 200 to 350 atoms or so, and a charge's images are corrected for in a model of layered dielectrics. Each charge has the lowest form that a search found near that site with the charge kept at the defect. Where a level lies outside the stack's gap, one of its charges is only metastable, and may lie several eV over a form that gives its carrier to the bands. A layer's band edges are calculated apart, in the same functional on a k-mesh, and lined up by the potential at its inner atoms. They are the bulk material's, and lack a thin layer's confinement, though a monolayer's are those of the lone sheet. A crystal's have r²SCAN's shift from spin–orbit coupling, which nothing else has, and a glass's lie in the tails of its bands. Against 10 measured levels of dangling bonds at Si and SiC under SiO₂, HSE06 was 0.58 eV off on average (28% of the gap). That failed our check, as it did no better between like cases than predicting no change. On Si its +1/0 levels were on average 0.31 eV too low (28%), and its 0/−1 levels 0.13 eV too high (12%). On SiC those of a C adatom over a second-layer C, which may not be the measured centre, were 2.01 eV too high (62%). Against 46 measured levels of main-group defects in bulk crystals, placed in the middle of such stacks' channels, HSE06 gave a value for 43, and was 0.13 eV off on average (7% of the gap). That missed our marks, but beat predicting no change between like cases. Against 24 measured levels of transition metals placed likewise, HSE06 was 0.18 eV off on average (13% of the gap). That passed our check. Against 9 measured levels in insulators, which are less surely assigned, HSE06 gave a value for 7, and was 0.54 eV off on average (8% of the insulator's calculated gap), mostly too low. That missed our marks, but beat predicting no change between like cases. Against 36 measured valence offsets at insulators, HSE06 was 0.73 eV off on average (36% of their size), mostly too low. That missed our marks, but beat predicting no change between like cases. HSE06's isotropic hyperfine couplings were a median of 22% from 9 measured ones. That missed our marks, but beat predicting no change between like cases."], "members": [{"member": "6.1 Å into the amorphous InGaZn₄O₇ from interface 1, amorphous InGaZn₄O₇ under amorphous HfO₂ (started beside O86)", "HSE06": 3.78, "HISS": 4.3, "r²SCAN": 2.86}, {"member": "3.3 Å into the amorphous InGaZn₄O₇ from interface 1, amorphous InGaZn₄O₇ under amorphous HfO₂ (started beside O84)", "note": "In a cell of twice the area, charge 0 didn't stay at the defect or gave no result, so it may be bound only by the small cell.", "HSE06": 3.83, "HISS": 4.46, "r²SCAN": 2.86}, {"member": "1.1 Å into the amorphous InGaZn₄O₇ from interface 1, amorphous InGaZn₄O₇ under amorphous HfO₂ (started beside O191)", "HSE06": 3.66, "HISS": 4.27, "r²SCAN": 2.68}, {"member": "1.1 Å into the amorphous InGaZn₄O₇ from interface 1, amorphous InGaZn₄O₇ under amorphous HfO₂ (started beside O236)", "HSE06": 3.66, "HISS": 4.27, "r²SCAN": 2.68}, {"member": "1.0 Å into the amorphous InGaZn₄O₇ from interface 1, amorphous InGaZn₄O₇ under amorphous HfO₂ (started beside O92)", "HSE06": 3.57, "HISS": 4.11, "r²SCAN": 2.69}, {"member": "1.0 Å into the amorphous InGaZn₄O₇ from interface 1, amorphous InGaZn₄O₇ under amorphous HfO₂ (started beside O142)", "HSE06": 3.57, "HISS": 4.11, "r²SCAN": 2.69}, {"member": "1.0 Å into the amorphous InGaZn₄O₇ from interface 1, amorphous InGaZn₄O₇ under amorphous HfO₂ (started beside O238)", "HSE06": 3.57, "HISS": 4.11, "r²SCAN": 2.68}, {"member": "5.3 Å into the amorphous HfO₂ from interface 1, amorphous InGaZn₄O₇ under amorphous HfO₂ (started beside O96)", "note": "Its own record counts from the other face of amorphous InGaZn₄O₇, whose edge differs by -0.03 eV in HSE06.", "HSE06": 4.5, "HISS": 5.14, "r²SCAN": 3.57}], "agreement": {"margin": 0.05, "all methods": {"on_each_member's_sign": {"agree": 8, "disagree": 0}, "on_each_pair's_order": {"agree": 15, "disagree": 0, "too_close_to_tell": 13}}, "HISS against HSE06": {"on_each_member's_sign": {"agree": 8, "disagree": 0}, "on_each_pair's_order": {"agree": 21, "disagree": 0, "too_close_to_tell": 7}, "mean_difference": 0.579, "mean_absolute_difference_as_percent_of_the_mean_size": 15.4, "mean_absolute_difference_in_changes_between_members_as_percent_of_their_mean_size": 18.6}, "r²SCAN against HSE06": {"on_each_member's_sign": {"agree": 8, "disagree": 0}, "on_each_pair's_order": {"agree": 17, "disagree": 0, "too_close_to_tell": 11}, "mean_difference": -0.929, "mean_absolute_difference_as_percent_of_the_mean_size": 24.7, "mean_absolute_difference_in_changes_between_members_as_percent_of_their_mean_size": 17.2}}}, {"quantity": "the level +1/−1, in eV over the valence edge of amorphous InGaZn₄O₇", "methods_and_checks": ["Plane-wave PAW DFT, with waves that fade out about a cutoff of 510 eV and end at 561, the one k-point (¼, ¼, ¼) and 0.01 eV of Gaussian smearing. The meta-GGA r²SCAN and the screened hybrid HSE06 each relaxed all the atoms, at a fixed lattice. Each cell is a periodic stack of 200 to 350 atoms or so, and a charge's images are corrected for in a model of layered dielectrics. Each charge has the lowest form that a search found near that site with the charge kept at the defect. Where a level lies outside the stack's gap, one of its charges is only metastable, and may lie several eV over a form that gives its carrier to the bands. A layer's band edges are calculated apart, in the same functional on a k-mesh, and lined up by the potential at its inner atoms. They are the bulk material's, and lack a thin layer's confinement, though a monolayer's are those of the lone sheet. A crystal's have r²SCAN's shift from spin–orbit coupling, which nothing else has, and a glass's lie in the tails of its bands. Against 10 measured levels of dangling bonds at Si and SiC under SiO₂, HSE06 was 0.58 eV off on average (28% of the gap). That failed our check, as it did no better between like cases than predicting no change. On Si its +1/0 levels were on average 0.31 eV too low (28%), and its 0/−1 levels 0.13 eV too high (12%). On SiC those of a C adatom over a second-layer C, which may not be the measured centre, were 2.01 eV too high (62%). Against 46 measured levels of main-group defects in bulk crystals, placed in the middle of such stacks' channels, HSE06 gave a value for 43, and was 0.13 eV off on average (7% of the gap). That missed our marks, but beat predicting no change between like cases. Against 24 measured levels of transition metals placed likewise, HSE06 was 0.18 eV off on average (13% of the gap). That passed our check. Against 9 measured levels in insulators, which are less surely assigned, HSE06 gave a value for 7, and was 0.54 eV off on average (8% of the insulator's calculated gap), mostly too low. That missed our marks, but beat predicting no change between like cases. Against 36 measured valence offsets at insulators, HSE06 was 0.73 eV off on average (36% of their size), mostly too low. That missed our marks, but beat predicting no change between like cases. HSE06's isotropic hyperfine couplings were a median of 22% from 9 measured ones. That missed our marks, but beat predicting no change between like cases."], "members": [{"member": "in charge +1, 5.8 Å into the amorphous InGaZn₄O₇ from interface 1, amorphous InGaZn₄O₇ under amorphous HfO₂; in charge −1, 6.1 Å into the amorphous InGaZn₄O₇ from interface 1, amorphous InGaZn₄O₇ under amorphous HfO₂ (started beside O86)", "HSE06": 3.18, "HISS": 3.75, "TASK": 2.35, "r²SCAN": 2.24}, {"member": "in charge +1, 2.7 Å into the amorphous InGaZn₄O₇ from interface 1, amorphous InGaZn₄O₇ under amorphous HfO₂; in charge −1, 3.3 Å into the amorphous InGaZn₄O₇ from interface 1, amorphous InGaZn₄O₇ under amorphous HfO₂ (started beside O84)", "note": "In a cell of twice the area, charge 0 didn't stay at the defect or gave no result, so it may be bound only by the small cell.", "HSE06": 3.4, "HISS": 4.02, "TASK": 2.51, "r²SCAN": 2.44}, {"member": "in charge +1, 1.1 Å into the amorphous InGaZn₄O₇ from interface 1, amorphous InGaZn₄O₇ under amorphous HfO₂; in charge −1, 1.0 Å into the amorphous InGaZn₄O₇ from interface 1, amorphous InGaZn₄O₇ under amorphous HfO₂ (started beside O92)", "HSE06": 3.26, "HISS": 3.85, "TASK": 2.5, "r²SCAN": 2.35}, {"member": "in charge +1, 1.1 Å into the amorphous InGaZn₄O₇ from interface 1, amorphous InGaZn₄O₇ under amorphous HfO₂; in charge −1, 1.0 Å into the amorphous InGaZn₄O₇ from interface 1, amorphous InGaZn₄O₇ under amorphous HfO₂ (started beside O142)", "HSE06": 3.26, "HISS": 3.85, "TASK": 2.5, "r²SCAN": 2.35}, {"member": "in charge +1, 1.1 Å into the amorphous HfO₂ from interface 1, amorphous InGaZn₄O₇ under amorphous HfO₂; in charge −1, 1.0 Å into the amorphous InGaZn₄O₇ from interface 1, amorphous InGaZn₄O₇ under amorphous HfO₂ (started beside O238)", "HSE06": 3.25, "HISS": 3.82, "TASK": 2.43, "r²SCAN": 2.33}, {"member": "in charge +1, 1.8 Å into the amorphous HfO₂ from interface 1, amorphous InGaZn₄O₇ under amorphous HfO₂; in charge −1, 1.1 Å into the amorphous InGaZn₄O₇ from interface 1, amorphous InGaZn₄O₇ under amorphous HfO₂ (started beside O191)", "HSE06": 3.29, "HISS": 3.91, "TASK": 2.43, "r²SCAN": 2.31}, {"member": "in charge +1, 3.4 Å into the amorphous HfO₂ from interface 1, amorphous InGaZn₄O₇ under amorphous HfO₂; in charge −1, 1.1 Å into the amorphous InGaZn₄O₇ from interface 1, amorphous InGaZn₄O₇ under amorphous HfO₂ (started beside O236)", "HSE06": 3.51, "HISS": 4.13, "TASK": 2.71, "r²SCAN": 2.54}, {"member": "in charge +1, 3.3 Å into the amorphous HfO₂ from interface 1, amorphous InGaZn₄O₇ under amorphous HfO₂; in charge −1, 5.3 Å into the amorphous HfO₂ from interface 1, amorphous InGaZn₄O₇ under amorphous HfO₂ (started beside O96)", "note": "Its own record counts from the other face of amorphous InGaZn₄O₇, whose edge differs by -0.03 eV in HSE06.", "HSE06": 3.99, "HISS": 4.61, "TASK": 3.29, "r²SCAN": 3.03}], "agreement": {"margin": 0.05, "HISS against HSE06": {"on_each_member's_sign": {"agree": 8, "disagree": 0}, "on_each_pair's_order": {"agree": 22, "disagree": 0, "too_close_to_tell": 6}, "mean_difference": 0.6, "mean_absolute_difference_as_percent_of_the_mean_size": 17.7, "mean_absolute_difference_in_changes_between_members_as_percent_of_their_mean_size": 9.7}, "TASK against HSE06": {"on_each_member's_sign": {"agree": 8, "disagree": 0}, "on_each_pair's_order": {"agree": 20, "disagree": 0, "too_close_to_tell": 8}, "mean_difference": -0.802, "mean_absolute_difference_as_percent_of_the_mean_size": 23.7, "mean_absolute_difference_in_changes_between_members_as_percent_of_their_mean_size": 27.8}, "r²SCAN against HSE06": {"on_each_member's_sign": {"agree": 8, "disagree": 0}, "on_each_pair's_order": {"agree": 22, "disagree": 0, "too_close_to_tell": 6}, "mean_difference": -0.944, "mean_absolute_difference_as_percent_of_the_mean_size": 27.8, "mean_absolute_difference_in_changes_between_members_as_percent_of_their_mean_size": 12.5}}}, {"quantity": "the formation energy of charge +1, in eV, with atoms exchanged with their elements and the Fermi level at the valence edge of amorphous InGaZn₄O₇", "methods_and_checks": ["Plane-wave PAW DFT, with waves that fade out about a cutoff of 510 eV and end at 561, the one k-point (¼, ¼, ¼) and 0.01 eV of Gaussian smearing. The meta-GGA r²SCAN and the screened hybrid HSE06 each relaxed all the atoms, at a fixed lattice. Each cell is a periodic stack of 200 to 350 atoms or so, and a charge's images are corrected for in a model of layered dielectrics. Each charge has the lowest form that a search found near that site with the charge kept at the defect. Where a level lies outside the stack's gap, one of its charges is only metastable, and may lie several eV over a form that gives its carrier to the bands. A layer's band edges are calculated apart, in the same functional on a k-mesh, and lined up by the potential at its inner atoms. They are the bulk material's, and lack a thin layer's confinement, though a monolayer's are those of the lone sheet. A crystal's have r²SCAN's shift from spin–orbit coupling, which nothing else has, and a glass's lie in the tails of its bands. Against 10 measured levels of dangling bonds at Si and SiC under SiO₂, HSE06 was 0.58 eV off on average (28% of the gap). That failed our check, as it did no better between like cases than predicting no change. On Si its +1/0 levels were on average 0.31 eV too low (28%), and its 0/−1 levels 0.13 eV too high (12%). On SiC those of a C adatom over a second-layer C, which may not be the measured centre, were 2.01 eV too high (62%). Against 46 measured levels of main-group defects in bulk crystals, placed in the middle of such stacks' channels, HSE06 gave a value for 43, and was 0.13 eV off on average (7% of the gap). That missed our marks, but beat predicting no change between like cases. Against 24 measured levels of transition metals placed likewise, HSE06 was 0.18 eV off on average (13% of the gap). That passed our check. Against 9 measured levels in insulators, which are less surely assigned, HSE06 gave a value for 7, and was 0.54 eV off on average (8% of the insulator's calculated gap), mostly too low. That missed our marks, but beat predicting no change between like cases. Against 36 measured valence offsets at insulators, HSE06 was 0.73 eV off on average (36% of their size), mostly too low. That missed our marks, but beat predicting no change between like cases. HSE06's isotropic hyperfine couplings were a median of 22% from 9 measured ones. That missed our marks, but beat predicting no change between like cases."], "members": [{"member": "5.8 Å into the amorphous InGaZn₄O₇ from interface 1, amorphous InGaZn₄O₇ under amorphous HfO₂ (started beside O86)", "HSE06": -2.58, "HISS": -3.2, "r²SCAN": -1.63}, {"member": "2.7 Å into the amorphous InGaZn₄O₇ from interface 1, amorphous InGaZn₄O₇ under amorphous HfO₂ (started beside O84)", "note": "In a cell of twice the area, charge 0 didn't stay at the defect or gave no result, so it may be bound only by the small cell.", "HSE06": -2.98, "HISS": -3.58, "r²SCAN": -2.01}, {"member": "1.1 Å into the amorphous InGaZn₄O₇ from interface 1, amorphous InGaZn₄O₇ under amorphous HfO₂ (started beside O92)", "HSE06": -2.95, "HISS": -3.59, "r²SCAN": -2.0}, {"member": "1.1 Å into the amorphous InGaZn₄O₇ from interface 1, amorphous InGaZn₄O₇ under amorphous HfO₂ (started beside O142)", "HSE06": -2.95, "HISS": -3.58, "r²SCAN": -2.0}, {"member": "1.1 Å into the amorphous HfO₂ from interface 1, amorphous InGaZn₄O₇ under amorphous HfO₂ (started beside O238)", "HSE06": -2.93, "HISS": -3.53, "r²SCAN": -1.98}, {"member": "1.8 Å into the amorphous HfO₂ from interface 1, amorphous InGaZn₄O₇ under amorphous HfO₂ (started beside O191)", "HSE06": -2.92, "HISS": -3.55, "r²SCAN": -1.94}, {"member": "3.3 Å into the amorphous HfO₂ from interface 1, amorphous InGaZn₄O₇ under amorphous HfO₂ (started beside O96)", "note": "Its own record counts from the other face of amorphous InGaZn₄O₇, whose edge differs by -0.03 eV in HSE06.", "HSE06": -3.48, "HISS": -4.09, "r²SCAN": -2.49}, {"member": "3.4 Å into the amorphous HfO₂ from interface 1, amorphous InGaZn₄O₇ under amorphous HfO₂ (started beside O236)", "HSE06": -3.37, "HISS": -3.99, "r²SCAN": -2.39}], "agreement": {"margin": 0.05, "all methods": {"on_each_member's_sign": {"agree": 8, "disagree": 0}, "on_each_pair's_order": {"agree": 18, "disagree": 0, "too_close_to_tell": 10}}, "HISS against HSE06": {"on_each_member's_sign": {"agree": 8, "disagree": 0}, "on_each_pair's_order": {"agree": 18, "disagree": 0, "too_close_to_tell": 10}, "mean_difference": -0.619, "mean_absolute_difference_as_percent_of_the_mean_size": 20.5, "mean_absolute_difference_in_changes_between_members_as_percent_of_their_mean_size": 5.6}, "r²SCAN against HSE06": {"on_each_member's_sign": {"agree": 8, "disagree": 0}, "on_each_pair's_order": {"agree": 19, "disagree": 0, "too_close_to_tell": 9}, "mean_difference": 0.965, "mean_absolute_difference_as_percent_of_the_mean_size": 32.0, "mean_absolute_difference_in_changes_between_members_as_percent_of_their_mean_size": 6.2}}}, {"quantity": "the formation energy of charge 0, in eV, with atoms exchanged with their elements", "methods_and_checks": ["Plane-wave PAW DFT, with waves that fade out about a cutoff of 510 eV and end at 561, the one k-point (¼, ¼, ¼) and 0.01 eV of Gaussian smearing. The meta-GGA r²SCAN and the screened hybrid HSE06 each relaxed all the atoms, at a fixed lattice. Each cell is a periodic stack of 200 to 350 atoms or so, and a charge's images are corrected for in a model of layered dielectrics. Each charge has the lowest form that a search found near that site with the charge kept at the defect. Where a level lies outside the stack's gap, one of its charges is only metastable, and may lie several eV over a form that gives its carrier to the bands. A layer's band edges are calculated apart, in the same functional on a k-mesh, and lined up by the potential at its inner atoms. They are the bulk material's, and lack a thin layer's confinement, though a monolayer's are those of the lone sheet. A crystal's have r²SCAN's shift from spin–orbit coupling, which nothing else has, and a glass's lie in the tails of its bands. Against 10 measured levels of dangling bonds at Si and SiC under SiO₂, HSE06 was 0.58 eV off on average (28% of the gap). That failed our check, as it did no better between like cases than predicting no change. On Si its +1/0 levels were on average 0.31 eV too low (28%), and its 0/−1 levels 0.13 eV too high (12%). On SiC those of a C adatom over a second-layer C, which may not be the measured centre, were 2.01 eV too high (62%). Against 46 measured levels of main-group defects in bulk crystals, placed in the middle of such stacks' channels, HSE06 gave a value for 43, and was 0.13 eV off on average (7% of the gap). That missed our marks, but beat predicting no change between like cases. Against 24 measured levels of transition metals placed likewise, HSE06 was 0.18 eV off on average (13% of the gap). That passed our check. Against 9 measured levels in insulators, which are less surely assigned, HSE06 gave a value for 7, and was 0.54 eV off on average (8% of the insulator's calculated gap), mostly too low. That missed our marks, but beat predicting no change between like cases. Against 36 measured valence offsets at insulators, HSE06 was 0.73 eV off on average (36% of their size), mostly too low. That missed our marks, but beat predicting no change between like cases. HSE06's isotropic hyperfine couplings were a median of 22% from 9 measured ones. That missed our marks, but beat predicting no change between like cases."], "members": [{"member": "3.4 Å into the amorphous InGaZn₄O₇ from interface 1, amorphous InGaZn₄O₇ under amorphous HfO₂ (started beside O84)", "note": "In a cell of twice the area, charge 0 didn't stay at the defect or gave no result, so it may be bound only by the small cell.", "HSE06": 2.45, "HISS": 2.57, "r²SCAN": 2.19}, {"member": "2.7 Å into the amorphous HfO₂ from interface 1, amorphous InGaZn₄O₇ under amorphous HfO₂ (started beside O236)", "HSE06": 2.4, "HISS": 2.41, "r²SCAN": 2.24}, {"member": "5.8 Å into the amorphous HfO₂ from interface 2, amorphous InGaZn₄O₇ over amorphous HfO₂ (started beside O96)", "note": "Its own record counts from the other face of amorphous InGaZn₄O₇, whose edge differs by -0.03 eV in HSE06.", "HSE06": 2.48, "HISS": 2.48, "r²SCAN": 2.32}], "agreement": {"margin": 0.05, "all methods": {"on_each_member's_sign": {"agree": 3, "disagree": 0}, "on_each_pair's_order": {"agree": 1, "disagree": 1, "too_close_to_tell": 1}}, "HISS against HSE06": {"on_each_member's_sign": {"agree": 3, "disagree": 0}, "on_each_pair's_order": {"agree": 1, "disagree": 0, "too_close_to_tell": 2}, "mean_difference": 0.0433, "mean_absolute_difference_as_percent_of_the_mean_size": 1.8, "mean_absolute_difference_in_changes_between_members_as_percent_of_their_mean_size": 150.0}, "r²SCAN against HSE06": {"on_each_member's_sign": {"agree": 3, "disagree": 0}, "on_each_pair's_order": {"agree": 1, "disagree": 0, "too_close_to_tell": 2}, "mean_difference": -0.193, "mean_absolute_difference_as_percent_of_the_mean_size": 7.9, "mean_absolute_difference_in_changes_between_members_as_percent_of_their_mean_size": 125.0}}}, {"quantity": "the level 0/−1, in eV over the valence edge of amorphous InGaZn₄O₇", "methods_and_checks": ["Plane-wave PAW DFT, with waves that fade out about a cutoff of 510 eV and end at 561, the one k-point (¼, ¼, ¼) and 0.01 eV of Gaussian smearing. The meta-GGA r²SCAN and the screened hybrid HSE06 each relaxed all the atoms, at a fixed lattice. Each cell is a periodic stack of 200 to 350 atoms or so, and a charge's images are corrected for in a model of layered dielectrics. Each charge has the lowest form that a search found near that site with the charge kept at the defect. Where a level lies outside the stack's gap, one of its charges is only metastable, and may lie several eV over a form that gives its carrier to the bands. A layer's band edges are calculated apart, in the same functional on a k-mesh, and lined up by the potential at its inner atoms. They are the bulk material's, and lack a thin layer's confinement, though a monolayer's are those of the lone sheet. A crystal's have r²SCAN's shift from spin–orbit coupling, which nothing else has, and a glass's lie in the tails of its bands. Against 10 measured levels of dangling bonds at Si and SiC under SiO₂, HSE06 was 0.58 eV off on average (28% of the gap). That failed our check, as it did no better between like cases than predicting no change. On Si its +1/0 levels were on average 0.31 eV too low (28%), and its 0/−1 levels 0.13 eV too high (12%). On SiC those of a C adatom over a second-layer C, which may not be the measured centre, were 2.01 eV too high (62%). Against 46 measured levels of main-group defects in bulk crystals, placed in the middle of such stacks' channels, HSE06 gave a value for 43, and was 0.13 eV off on average (7% of the gap). That missed our marks, but beat predicting no change between like cases. Against 24 measured levels of transition metals placed likewise, HSE06 was 0.18 eV off on average (13% of the gap). That passed our check. Against 9 measured levels in insulators, which are less surely assigned, HSE06 gave a value for 7, and was 0.54 eV off on average (8% of the insulator's calculated gap), mostly too low. That missed our marks, but beat predicting no change between like cases. Against 36 measured valence offsets at insulators, HSE06 was 0.73 eV off on average (36% of their size), mostly too low. That missed our marks, but beat predicting no change between like cases. HSE06's isotropic hyperfine couplings were a median of 22% from 9 measured ones. That missed our marks, but beat predicting no change between like cases."], "members": [{"member": "in charge 0, 3.4 Å into the amorphous InGaZn₄O₇ from interface 1, amorphous InGaZn₄O₇ under amorphous HfO₂; in charge −1, 3.3 Å into the amorphous InGaZn₄O₇ from interface 1, amorphous InGaZn₄O₇ under amorphous HfO₂ (started beside O84)", "note": "In HSE06 these two charges are never the lowest together. In a cell of twice the area, charge 0 didn't stay at the defect or gave no result, so it may be bound only by the small cell.", "HSE06": 1.38, "HISS": 1.89, "TASK": 0.42, "r²SCAN": 0.67}, {"member": "in charge 0, 2.7 Å into the amorphous HfO₂ from interface 1, amorphous InGaZn₄O₇ under amorphous HfO₂; in charge −1, 1.1 Å into the amorphous InGaZn₄O₇ from interface 1, amorphous InGaZn₄O₇ under amorphous HfO₂ (started beside O236)", "note": "In HSE06 these two charges are never the lowest together.", "HSE06": 1.26, "HISS": 1.86, "TASK": 0.36, "r²SCAN": 0.44}, {"member": "in charge 0, 5.8 Å into the amorphous HfO₂ from interface 2, amorphous InGaZn₄O₇ over amorphous HfO₂; in charge −1, 5.3 Å into the amorphous HfO₂ from interface 1, amorphous InGaZn₄O₇ under amorphous HfO₂ (started beside O96)", "note": "In HSE06 these two charges are never the lowest together. Its own record counts from the other face of amorphous InGaZn₄O₇, whose edge differs by -0.03 eV in HSE06.", "HSE06": 2.02, "HISS": 2.66, "TASK": 1.3, "r²SCAN": 1.25}], "agreement": {"margin": 0.05, "HISS against HSE06": {"on_each_member's_sign": {"agree": 3, "disagree": 0}, "on_each_pair's_order": {"agree": 2, "disagree": 0, "too_close_to_tell": 1}, "mean_difference": 0.583, "mean_absolute_difference_as_percent_of_the_mean_size": 37.6, "mean_absolute_difference_in_changes_between_members_as_percent_of_their_mean_size": 17.1}, "TASK against HSE06": {"on_each_member's_sign": {"agree": 3, "disagree": 0}, "on_each_pair's_order": {"agree": 3, "disagree": 0}, "mean_difference": -0.86, "mean_absolute_difference_as_percent_of_the_mean_size": 55.4, "mean_absolute_difference_in_changes_between_members_as_percent_of_their_mean_size": 31.6}, "r²SCAN against HSE06": {"on_each_member's_sign": {"agree": 3, "disagree": 0}, "on_each_pair's_order": {"agree": 3, "disagree": 0}, "mean_difference": -0.767, "mean_absolute_difference_as_percent_of_the_mean_size": 49.4, "mean_absolute_difference_in_changes_between_members_as_percent_of_their_mean_size": 14.5}}}, {"quantity": "the level +1/0, in eV over the valence edge of amorphous InGaZn₄O₇", "methods_and_checks": ["Plane-wave PAW DFT, with waves that fade out about a cutoff of 510 eV and end at 561, the one k-point (¼, ¼, ¼) and 0.01 eV of Gaussian smearing. The meta-GGA r²SCAN and the screened hybrid HSE06 each relaxed all the atoms, at a fixed lattice. Each cell is a periodic stack of 200 to 350 atoms or so, and a charge's images are corrected for in a model of layered dielectrics. Each charge has the lowest form that a search found near that site with the charge kept at the defect. Where a level lies outside the stack's gap, one of its charges is only metastable, and may lie several eV over a form that gives its carrier to the bands. A layer's band edges are calculated apart, in the same functional on a k-mesh, and lined up by the potential at its inner atoms. They are the bulk material's, and lack a thin layer's confinement, though a monolayer's are those of the lone sheet. A crystal's have r²SCAN's shift from spin–orbit coupling, which nothing else has, and a glass's lie in the tails of its bands. Against 10 measured levels of dangling bonds at Si and SiC under SiO₂, HSE06 was 0.58 eV off on average (28% of the gap). That failed our check, as it did no better between like cases than predicting no change. On Si its +1/0 levels were on average 0.31 eV too low (28%), and its 0/−1 levels 0.13 eV too high (12%). On SiC those of a C adatom over a second-layer C, which may not be the measured centre, were 2.01 eV too high (62%). Against 46 measured levels of main-group defects in bulk crystals, placed in the middle of such stacks' channels, HSE06 gave a value for 43, and was 0.13 eV off on average (7% of the gap). That missed our marks, but beat predicting no change between like cases. Against 24 measured levels of transition metals placed likewise, HSE06 was 0.18 eV off on average (13% of the gap). That passed our check. Against 9 measured levels in insulators, which are less surely assigned, HSE06 gave a value for 7, and was 0.54 eV off on average (8% of the insulator's calculated gap), mostly too low. That missed our marks, but beat predicting no change between like cases. Against 36 measured valence offsets at insulators, HSE06 was 0.73 eV off on average (36% of their size), mostly too low. That missed our marks, but beat predicting no change between like cases. HSE06's isotropic hyperfine couplings were a median of 22% from 9 measured ones. That missed our marks, but beat predicting no change between like cases."], "members": [{"member": "in charge +1, 2.7 Å into the amorphous InGaZn₄O₇ from interface 1, amorphous InGaZn₄O₇ under amorphous HfO₂; in charge 0, 3.4 Å into the amorphous InGaZn₄O₇ from interface 1, amorphous InGaZn₄O₇ under amorphous HfO₂ (started beside O84)", "note": "In HSE06 these two charges are never the lowest together. In a cell of twice the area, charge 0 didn't stay at the defect or gave no result, so it may be bound only by the small cell.", "HSE06": 5.43, "HISS": 6.15, "TASK": 4.59, "r²SCAN": 4.21}, {"member": "in charge +1, 3.4 Å into the amorphous HfO₂ from interface 1, amorphous InGaZn₄O₇ under amorphous HfO₂; in charge 0, 2.7 Å into the amorphous HfO₂ from interface 1, amorphous InGaZn₄O₇ under amorphous HfO₂ (started beside O236)", "note": "In HSE06 these two charges are never the lowest together.", "HSE06": 5.77, "HISS": 6.4, "TASK": 5.06, "r²SCAN": 4.64}, {"member": "in charge +1, 3.3 Å into the amorphous HfO₂ from interface 1, amorphous InGaZn₄O₇ under amorphous HfO₂; in charge 0, 5.8 Å into the amorphous HfO₂ from interface 2, amorphous InGaZn₄O₇ over amorphous HfO₂ (started beside O96)", "note": "In HSE06 these two charges are never the lowest together. Its own record counts from the other face of amorphous InGaZn₄O₇, whose edge differs by -0.03 eV in HSE06.", "HSE06": 5.96, "HISS": 6.57, "TASK": 5.29, "r²SCAN": 4.82}], "agreement": {"margin": 0.05, "HISS against HSE06": {"on_each_member's_sign": {"agree": 3, "disagree": 0}, "on_each_pair's_order": {"agree": 3, "disagree": 0}, "mean_difference": 0.653, "mean_absolute_difference_as_percent_of_the_mean_size": 11.4, "mean_absolute_difference_in_changes_between_members_as_percent_of_their_mean_size": 20.8}, "TASK against HSE06": {"on_each_member's_sign": {"agree": 3, "disagree": 0}, "on_each_pair's_order": {"agree": 3, "disagree": 0}, "mean_difference": -0.74, "mean_absolute_difference_as_percent_of_the_mean_size": 12.9, "mean_absolute_difference_in_changes_between_members_as_percent_of_their_mean_size": 32.1}, "r²SCAN against HSE06": {"on_each_member's_sign": {"agree": 3, "disagree": 0}, "on_each_pair's_order": {"agree": 3, "disagree": 0}, "mean_difference": -1.16, "mean_absolute_difference_as_percent_of_the_mean_size": 20.3, "mean_absolute_difference_in_changes_between_members_as_percent_of_their_mean_size": 17.0}}}]}